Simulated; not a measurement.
{"material": "amorphous Ni₄₄Ti₂₇Al₁₉P₁₀", "nominal_atomic_percent": {"Al": 19.0, "Ni": 44.0, "P": 10.0, "Ti": 27.0}, "how_its_cells_were_made": "The learned potential PET-MAD-S 1.6 cooled 6 melts of about 100 atoms (starting temperature 1900 to 2000 K) at 20 to 22 K/ps, with its pressure corrected to DFT's, to 45% of their starting temperature, and then to 300 K in a few ps. VASP, in r²SCAN at one k-point, without spin, then relaxed each glass's atoms and volume at 0 K. So fast a quench leaves more disorder than a real glass has, and the composition may really crystallise or unmix.", "cell": "Number 6 of 6. One cell's values scatter about the glass's.", "atoms_in_the_cell": {"Al": 20, "Ni": 45, "P": 10, "Ti": 28}, "structure": {"method": "A learned potential's quench, relaxed in r²SCAN by VASP.", "cubic_cell_side_angstrom": 11.059, "positions_angstrom": {"Al": [[2.2, 3.36, 9.56], [4.72, 6.03, 7.78], [7.47, 1.48, 1.5], [0.72, 5.28, 6.37], [7.83, 4.08, 2.13], [7.94, 7.6, 7.33], [5.98, 2.88, 3.87], [2.0, 1.07, 6.0], [3.74, 4.21, 0.89], [11.05, 2.75, 5.15], [8.65, 1.76, 4.05], [1.96, 10.75, 3.79], [6.81, 9.65, 5.86], [7.53, 3.2, 10.56], [5.4, 5.35, 2.69], [9.87, 5.57, 2.06], [9.88, 9.69, 6.86], [0.93, 8.05, 0.06], [9.93, 2.43, 8.97], [2.57, 1.04, 11.01]], "Ni": [[8.77, 8.1, 5.3], [9.56, 0.16, 2.25], [9.84, 3.63, 6.96], [9.74, 3.92, 0.06], [0.95, 2.84, 7.51], [3.72, 3.78, 3.53], [6.92, 5.54, 6.93], [5.77, 3.07, 1.38], [1.92, 3.03, 1.59], [0.23, 8.93, 8.73], [9.45, 4.12, 4.1], [0.5, 2.29, 10.81], [5.68, 7.38, 6.01], [2.34, 3.56, 5.59], [7.16, 9.69, 8.33], [1.67, 7.23, 4.62], [3.89, 5.0, 9.75], [7.39, 6.61, 1.9], [0.99, 0.83, 1.84], [10.51, 6.37, 4.34], [10.27, 6.36, 10.68], [10.59, 0.95, 6.65], [6.19, 4.41, 8.86], [9.33, 5.81, 6.35], [0.71, 9.52, 2.02], [9.33, 1.4, 11.06], [1.85, 2.15, 3.77], [6.54, 0.93, 5.06], [2.72, 4.68, 7.6], [0.16, 4.73, 8.99], [10.93, 0.58, 4.18], [5.64, 4.98, 4.98], [2.85, 6.7, 0.27], [9.67, 10.96, 8.85], [4.92, 7.37, 1.36], [5.32, 0.42, 0.7], [3.38, 0.08, 8.88], [11.05, 7.67, 6.39], [3.03, 10.52, 1.72], [0.71, 7.02, 2.24], [6.66, 7.07, 9.13], [4.08, 1.75, 5.02], [3.25, 2.15, 7.74], [2.95, 5.87, 2.52], [8.86, 10.6, 4.84]], "P": [[6.79, 2.44, 8.16], [8.49, 10.36, 0.5], [8.14, 8.17, 3.28], [3.7, 8.23, 5.23], [8.11, 6.78, 10.91], [4.99, 9.62, 1.98], [5.34, 10.61, 9.63], [4.59, 7.21, 10.01], [10.52, 6.8, 8.39], [2.34, 9.27, 8.56]], "Ti": [[4.86, 3.47, 6.73], [6.04, 5.41, 0.03], [5.71, 7.92, 3.66], [3.42, 5.75, 5.27], [3.53, 9.29, 10.76], [9.07, 8.68, 9.66], [1.04, 5.01, 0.46], [7.82, 5.92, 4.39], [4.89, 2.37, 9.83], [1.76, 9.39, 6.21], [8.6, 5.26, 8.9], [7.43, 0.62, 9.72], [5.29, 0.62, 7.28], [8.24, 0.89, 6.9], [4.54, 10.46, 4.55], [9.53, 8.35, 1.37], [2.82, 8.27, 2.7], [6.5, 8.87, 11.04], [3.91, 1.56, 2.44], [11.04, 10.67, 0.01], [10.67, 8.94, 4.05], [7.14, 10.36, 2.99], [2.04, 6.75, 8.83], [1.03, 0.56, 8.54], [1.15, 4.7, 3.51], [4.69, 8.81, 7.85], [7.73, 3.54, 6.02], [10.51, 2.66, 2.17]]}}, "density": {"method": "The volume that VASP's r²SCAN gave after the learned potential's quench.", "known_error": "Against 31 measured amorphous metals it was 3% high on average, and its root-mean-square error in a change was 9%.", "g_per_cm3": 5.93}, "resistivity": {"method": "Calculated by the Kubo–Greenwood formula, in r²SCAN without spin, by our plane-wave PAW DFT code, at 500 eV on a shifted 3×3×3 mesh. The formula's delta function is broadened to a half-width of 0.1 eV at 1/e of its height. The conductivity is averaged over the axes. The structure is VASP's relaxed one, with no thermal motion, so the temperature enters only by the Fermi function. Spin–orbit coupling, localisation beyond the cell, and a real sample's impurities, voids and surfaces are left out.", "known_error": "It narrowly missed our bar on 93 measured amorphous metals with under 40% of Mn, Fe and Co. It was about 10% low on average, and the root-mean-square error of the logarithm was 26% (32% among films), against 53% for one constant. By a split made afterwards, the 71 that are based on transition metals give 21% against 28%, with 83% of clearly different pairs in the right order, where our bar is 85%. All ten that measure over 300 µΩ cm came out at 0.4 to 0.7 of that. Only one of the 93 held nitrogen, and none was a boride or phosphide of an early transition metal.", "at_300_k_microohm_cm": 205.0, "at_other_broadenings_microohm_cm": {"0.05 eV": 205.0, "0.2 eV": 203.0, "0.4 eV": 197.0}, "notes_on_the_results": {"cautions": ["The ten checked alloys that were calculated at over 200 µΩ cm came out at 0.5 to 1.4 of their measured values, and mostly too low."]}}, "density_of_states": {"method": "Our sums over the same levels, in r²SCAN without spin, by our plane-wave PAW DFT code, each broadened by exp(−x²/s²) with s = 0.15 eV, and counting both spins.", "known_error": "It wasn't checked against measurements. A measured Sommerfeld coefficient is larger than the bare one, by the electrons' coupling to vibrations and spins.", "at_the_fermi_level_per_ev_and_atom": 0.64}, "run_times": ["r²SCAN ground state and Kubo–Greenwood sums in our DFT code (103 atoms): 212 s on 16 vCPUs (AMD EPYC)."]}